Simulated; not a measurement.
{"material": "amorphous As₂₉Ge₁₆Si₁₃Te₄₂", "nominal_atomic_percent": {"As": 29.0, "Ge": 16.0, "Si": 13.0, "Te": 42.0}, "how_its_cells_were_made": "A learned potential (a NEP) cooled 6 melts of about 100 atoms (starting temperature 1200 K) at 0.7 K/ps, under 0.3 GPa, and another, PET-MAD, annealed them. VASP, in r²SCAN+rVV10 without spin, then relaxed each glass's atoms and volume at 0 K. The melts were cooled under a load, which was chosen to bring six trial glasses near their measured densities. So fast a quench leaves more disorder than a real glass has, and the composition may really crystallise or unmix.", "cell": "Number 5 of 6. One cell's values scatter about the glass's.", "atoms_in_the_cell": {"As": 28, "Ge": 16, "Si": 13, "Te": 41}, "structure": {"method": "A learned potential's quench, last relaxed in r²SCAN+rVV10 by our DFT code.", "cubic_cell_side_angstrom": 14.544, "positions_angstrom": {"As": [[2.86, 2.93, 4.27], [8.17, 11.07, 6.28], [11.27, 12.46, 8.52], [0.27, 0.01, 11.63], [12.34, 1.76, 5.35], [6.56, 7.97, 0.63], [9.24, 8.35, 4.85], [10.1, 1.59, 4.29], [3.74, 5.27, 9.55], [6.34, 6.63, 2.68], [4.03, 5.68, 2.72], [7.6, 4.99, 13.93], [9.58, 5.59, 10.61], [6.79, 5.1, 5.5], [8.76, 8.83, 7.3], [1.07, 3.83, 2.76], [13.19, 0.53, 13.42], [12.15, 0.15, 9.3], [3.95, 3.42, 7.9], [14.52, 3.29, 7.05], [10.47, 5.7, 12.91], [12.44, 5.95, 5.09], [14.2, 12.86, 2.46], [5.17, 4.66, 13.46], [14.38, 0.33, 1.03], [1.98, 6.26, 5.88], [13.44, 14.06, 5.45], [12.22, 11.58, 12.44]], "Ge": [[9.24, 14.07, 5.3], [13.74, 2.14, 2.78], [2.39, 6.89, 8.23], [13.49, 3.05, 13.48], [10.82, 8.13, 13.61], [2.34, 2.91, 0.88], [4.62, 9.36, 1.27], [2.24, 0.47, 0.49], [11.66, 12.73, 2.56], [12.78, 9.51, 1.74], [4.58, 10.65, 13.72], [3.41, 13.29, 4.18], [14.1, 14.05, 7.91], [14.25, 5.78, 6.74], [2.59, 1.94, 9.32], [3.89, 9.61, 5.55]], "Si": [[10.55, 12.06, 10.79], [3.36, 12.19, 12.29], [2.2, 3.93, 6.35], [7.47, 4.74, 1.75], [4.82, 6.94, 13.96], [14.23, 12.24, 11.29], [2.44, 14.4, 12.66], [8.93, 5.99, 5.03], [5.56, 13.55, 5.28], [7.33, 12.06, 11.7], [5.98, 5.95, 8.86], [4.48, 3.96, 1.1], [11.6, 8.17, 5.4]], "Te": [[2.8, 7.27, 1.03], [12.75, 7.2, 0.75], [4.4, 8.54, 12.06], [12.28, 3.63, 1.11], [12.44, 9.1, 11.64], [6.25, 2.57, 2.24], [8.56, 13.31, 7.77], [11.38, 8.99, 7.79], [2.13, 14.07, 8.48], [3.76, 13.22, 1.58], [10.93, 1.84, 7.78], [7.4, 4.05, 7.89], [5.75, 1.02, 6.57], [5.14, 12.36, 10.45], [8.82, 10.22, 10.72], [5.73, 7.26, 6.69], [3.53, 9.17, 8.44], [6.94, 11.7, 14.12], [13.97, 11.55, 8.79], [1.67, 0.66, 4.65], [5.55, 11.42, 6.81], [1.93, 11.48, 5.24], [1.49, 10.55, 11.84], [7.42, 13.33, 3.54], [7.23, 6.89, 10.85], [0.29, 3.13, 9.62], [14.38, 7.13, 8.95], [9.73, 5.21, 2.72], [10.36, 0.37, 1.99], [13.45, 9.51, 4.27], [8.27, 2.53, 13.46], [9.01, 13.97, 11.55], [1.35, 3.98, 13.27], [0.17, 10.97, 0.75], [12.61, 4.81, 11.71], [10.56, 4.99, 6.68], [3.97, 1.53, 11.5], [8.79, 3.08, 10.76], [11.32, 12.35, 5.16], [5.55, 10.57, 3.25], [10.48, 10.74, 1.39]]}}, "density": {"method": "The volume that VASP's r²SCAN+rVV10 gave after the learned potential's quench.", "known_error": "It was about 4% under the measured density in 32 chalcogenide glasses and films.", "g_per_cm3": 4.78}, "thermal_conductivity": {"method": "Calculated by the harmonic theory of Allen and Feldman, in r²SCAN+rVV10 without spin, by our plane-wave PAW DFT code. That relaxed the cell's atoms again at its volume, to 0.003 eV/Å, and found its force constants by perturbation theory, at 300 eV and Γ. They were interpolated to 4×4×4 wavevectors, with the long-ranged forces of the Born charges. A mode's diffusivity sums its couplings to the others by the heat flux, and we gave that sum's delta function a Gaussian's standard deviation of 0.4 meV, which is four spacings of the lower half of the modes. The modes have Bose–Einstein statistics, and the structure is frozen at every temperature. Anharmonicity, the long free paths of sound waves, any electrons' heat and a film's interfaces are left out.", "known_error": "It usually reads low, and it failed its check on changes. For about 35 chalcogenide glasses and films at room temperature, it gave a median of about 0.75 of the measured value, and 0.6 to 1.15 for eight in ten. Most bulk selenides read about 0.7, as did Ge₂Sb₂Te₅, the best-measured film, while one laboratory's films and two Te-rich glasses mostly read high. It followed the changes among bulk Ge–Ga–Se glasses, but among like tellurides it did worse than assuming none. Other temperatures are unchecked, and many such glasses soften or crystallise below 600 K.", "at_300_k_w_per_m_k": 0.135, "along_x_y_and_z_at_300_k_w_per_m_k": [0.145, 0.139, 0.12], "by_temperature_w_per_m_k": {"100 K": 0.125, "150 K": 0.131, "200 K": 0.133, "250 K": 0.134, "300 K": 0.135, "400 K": 0.136, "500 K": 0.136, "600 K": 0.136}}, "dielectric_response": {"method": "Perturbation theory in r²SCAN+rVV10 by our DFT code, on one shifted k-point, with the ions' part from the harmonic modes at Γ. One soft mode can dominate that part in a cell.", "known_error": "These weren't checked against measurements, and defect levels in a quenched cell's gap can inflate them. In 99 chalcogenide cells the electronic constant was a median 6% above that of a method in VASP, and the static one 9%. In this cell, the program warned that the k-points may be too few for this response.", "electronic_dielectric_constant": 12.3, "static_dielectric_constant": 19.5, "mean_born_charges_e": {"As": -0.15, "Ge": 1.75, "Si": 1.7, "Te": -1.12}}, "run_times": ["r²SCAN+rVV10 relaxation, perturbation theory with a field and Allen–Feldman sums in our DFT code (98 atoms): 970 s on 16 vCPUs (AMD EPYC)."]}